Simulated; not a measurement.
{"formula": "Na3LaY2Te6", "space_group": "C2/m", "property": "refractive index and optical absorption", "method": {"name": "r²SCAN+rVV10 by independent particles, moved to HSE06's gap, without excitons, local fields, phonons or spin–orbit coupling", "program": "dft", "known_error": "In our tests on 54 crystals with direct gaps over 1.2 eV, it missed the refractive index measured below the gap by 3% on average, while Abbe numbers were about a quarter too high, and absorption near the edge was often only half the measured."}, "notes": ["If p, d or f levels of Te form a band edge, spin–orbit coupling mixes them, which can brighten a weak or forbidden transition, though not one that parity forbids. r²SCAN+rVV10 misplaces the f levels of La, so the transitions from or to them are unreliable.", "The onsets share the error of HSE06's gap. In our tests on 150 semiconductors to which it gave 1 to 4 eV, HSE06 missed the measured gap by 0.3 eV on average, and was up to about 1 eV too narrow in ionic ones.", "Coordinates of k are in the reciprocal axes of the conventional cell.", "The remaining notes are on the crystal's structure and ground state.", "The gap in r²SCAN+rVV10 is typically 20 to 30% too narrow, by our tests.", "With spin–orbit coupling a gap in r²SCAN+rVV10 is usually too narrow, so it needn't be nearer the real one than the gap without."], "caution": "Some of these results are doubtful; see the notes after them.", "values": {"refractive_index_at_long_wavelengths": 2.58, "electronic_permittivity": 6.68, "refractive_index_at_589_nm": 2.9, "refractive_index_at_589_nm_by_polarisation": {"perpendicular to the ab plane": 2.73, "along b": 2.98, "along a": 2.99}, "birefringence_at_long_wavelengths": 0.149, "birefringence_at_589_nm": 0.259, "abbe_number": null, "onset_of_direct_absorption_at_1_per_μm_eV": 2.8, "onset_above_band_gap_eV": 0.89, "onset_of_direct_absorption_at_10_per_μm_eV": 2.96, "direct_absorption_at_589_nm_per_μm": 0, "efficiency_of_an_ideal_solar_cell_0.5_μm_thick_by_direct_absorption_percent": 5.3}, "structure": {"cell": {"a": 7.742, "b": 13.415, "c": 7.864, "beta": 109.2}, "sites": [["Na", "2a", 0, 0, 0], ["Na", "4g", 0, 0.337, 0], ["La", "2d", 0, 0.5, 0.5], ["Y", "4h", 0, 0.1671, 0.5], ["Te", "4i", 0.2349, 0, 0.7388], ["Te", "8j", 0.2479, 0.1723, 0.2612]], "relaxed_in": "r²SCAN+rVV10", "starting_structure": "a calculated one from the Alexandria database"}, "ground_state": {"method": "r²SCAN+rVV10", "program": "dft", "energy_above_hull_meV_per_atom": 4, "magnetic_order": "none"}, "notes_on_the_results": {"notes": ["Every transition is moved up by 0.36 eV, which makes the least direct gap 2.43 eV, as in HSE06. The band gap in HSE06 is 1.92 eV, and without phonons nothing is absorbed between the two.", "The transition across r²SCAN+rVV10's least direct gap, at a point near k = (0, 0.79, 0), is forbidden or nearly so: its Kane energy 2|p|²/m is under 0.01 eV. The first transition at that point whose mean Kane energy is 1 eV or more lies 0.61 eV higher.", "Direct absorption that is under 1 per μm, but can still matter in a thick piece, begins at the least direct gap of 2.43 eV.", "The polarisations' onsets lie close together: their spread, from where one reaches 1 per μm to where all do, is 0.06 eV.", "Up to 9 eV, the mean ε₂, smoothed by 0.1 eV, has peaks of 14 at 3.2 eV and 10 at 5.4 eV.", "The mean index rises by 0.3870 from 656 to 486 nm, for an Abbe number of 4.9, which doesn't count, since the crystal absorbs at or near those wavelengths.", "Sunlight (AM1.5G) offers 16.5 mA/cm² above the band gap of 1.92 eV, of which a film 500 nm thick on a mirror, with no reflection at its front, absorbs 3.7 by direct transitions. With only the radiative loss of a perfect absorber with that gap, a film's efficiency would be 5.3%. With so indirect a gap a real film also absorbs with a phonon's help, as silicon does, and could be far more efficient.", "Spin–orbit coupling, which is left out, narrows the least direct gap by 0.13 eV, and may move the onsets by as much. A solar cell's efficiency could be far from this one."]}, "run_times": {"this_property": ["HSE06 single point with band energies (12 atoms, 3×3×3 k-mesh, bands at 8 k-points): 42 s on 16 vCPUs (Intel Xeon).", "r²SCAN+rVV10 single point with independent-particle optics (12 atoms, 45 k-points, 167 bands, k·p interpolation between the k-points): 5.0 min on 4 vCPUs (Intel Xeon).", "r²SCAN+rVV10 single point with independent-particle optics (12 atoms, 45 k-points, 1 k-point for the optics, 46 empty bands): 99 s on 4 vCPUs (Intel Xeon).", "Together these used 38 vCPU-minutes."]}}